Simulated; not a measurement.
{"formula": "NiZnSb", "space_group": "F-43m", "property": "dilute substitutional solute", "of": {"solute": "Cu"}, "method": {"name": "r²SCAN supercell, relaxed in a fixed cell and corrected for its strain", "program": "dft", "known_error": "In pure non-magnetic metals, plain r²SCAN missed 22 measured heats of solution by 0.13 eV on average and up to 0.5, 32 changes of volume by 0.6 Å³ and up to 3.8, with transition metals' the worst, and 18 bindings with a vacancy by 0.07 eV and up to 0.2, and all three heats at saturation were 0.3 to 0.7 eV too high; no compound was checked."}, "notes": ["One atom of Cu took the place of one of Ni or Zn or Sb in a supercell of 48 atoms that repeats every 10.2 Å, and the atoms were relaxed in the fixed cell. Each of three unlike sites was calculated.", "The values leave out spin–orbit coupling."], "structure": {"cell": {"a": 5.882}, "sites": [["Ni", "4a", 0, 0, 0], ["Zn", "4c", 0.25, 0.25, 0.25], ["Sb", "4d", 0.75, 0.75, 0.75]], "relaxed_in": "r²SCAN", "starting_structure": "a calculated one from the Materials Project"}, "values": {"replaces": "Ni", "heat_of_solution_from_its_element_eV": -0.01, "chemical_potential_of_the_replaced_atom_for_that_heat_from_its_element_eV": -0.53, "heat_of_solution_at_saturation_eV": 0.07, "change_of_volume_Å3_per_solute_atom": 3.6}, "ground_state": {"method": "r²SCAN", "program": "dft", "energy_above_hull_meV_per_atom": 0, "magnetic_order": "none"}, "notes_on_the_results": {"notes": ["Its heat of solution on Ni is −0.01 eV, counted from fcc Cu (space group Fm-3m). That is for the growth of the host that favours the solute most, with a chemical potential, counted from the element at 0 K, of −0.53 eV for Ni, in equilibrium with solid Ni₁₆Zn₅₃ from the Materials Project and solid ZnSb₂ (structure by analogy). The heat would be 0.23 eV on Zn and 1.38 eV on Sb, in the growth that favours each. So those differences needn't be site preferences. The Cu prefers the site of Ni to that of Zn by 0.35 eV where the host is grown poorest in Ni, the site of Zn to that of Ni by under 0.01 eV where it is poorest in Zn, and the site of Ni to that of Zn by 0.12 eV where it is poorest in Sb. At saturation the heat on Ni is 0.07 eV, with chemical potentials, counted from the elements at 0 K, of −0.04 eV for Cu and −0.49 eV for Ni, in equilibrium with solid ZnSb₂ (structure by analogy), solid Cu₅Zn₈ from the Materials Project and solid Cu₃Zn (structure by analogy). That heat depends on how stable solid ZnSb₂ and solid Cu₃Zn really are, for which only a predicted structure was used. The higher the heat at saturation, the less dissolves.", "With the Cu on Ni, relaxing moves the nearest atoms: 4 Zn by 0.04 Å outwards; 4 Sb by 0.05 Å outwards. The Cu stays on the site, and as nearest neighbours has 4 Zn at 2.59 Å and 4 Sb at 2.60 Å. By the cell's stress and the host's bulk modulus, each atom of Cu would swell the crystal by 3.6 Å³, or 21% of a mean atom's volume. The Cu has next to no moment.", "On Zn the Cu would change the volume by −2.6 Å³, and has 4 Ni at 2.59 Å and 6 Sb at 2.89 Å. On Sb it would change the volume by −7.3 Å³, and has 4 Ni at 2.57 Å and 6 Zn at 2.76 Å.", "No site between the atoms was calculated. Each cell was relaxed again after the Cu had been pushed 0.3 Å off its place, so that no symmetry could hold it. That gained no more than 0.02 eV. A lower form may still have been missed. Zero-point motion and the entropy of vibrations are left out."]}, "run_times": {"this_property": ["Choice of a supercell: 2 s on 16 vCPUs (Intel Xeon).", "r²SCAN single point, 3 runs (3 atoms, 3,456 k-points): 9 to 10 s each on 4 vCPUs (AMD EPYC), summing to 28 s.", "r²SCAN single point, 6 runs (48 atoms): from 23 s (3×3×3 k-mesh, spin-polarised) to 54 s (6×6×6 k-mesh) on 16 vCPUs (AMD EPYC), summing to 3.7 min.", "r²SCAN relaxation in a fixed cell, 9 runs (48 atoms, 3×3×3 k-mesh): from 16 s (4 steps) to 81 s (5 steps) on 16 vCPUs (AMD EPYC), summing to 5.5 min.", "Together these used 2.5 vCPU-hours.", "Its runs, timed or not, include those on the perfect crystal, but not any shared ones behind its elements' energies and its competing phases."]}}